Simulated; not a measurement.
{"property": "core-level binding energies and their shifts (XPS)", "surface": "amorphous Al₂O₃ with 7.2 OH per nm²", "species": "AlEt3 (triethylaluminium), adsorbed whole. Its Al is bonded to 1 O of the surface.", "structure_from": "r²SCAN+rVV10 in our DFT code relaxed it, after a search with a learned potential. It's the lowest structure found in which the adsorbate stays whole, and its reactions, which may lead lower, weren't searched for. In that functional it lies at -2.03 eV from the clean slab and the free adsorbate.", "series": ["Core levels after adsorption of compounds of Al on amorphous Al₂O₃ with 7.2 OH per nm², changing the ligands", "Core levels after adsorption of AlEt3 on hydroxylated amorphous oxides, changing the oxide"], "slab": "The slab was cut from a glass that the learned potential PET-MAD-S 1.6 quenched from the melt, and that r²SCAN+rVV10 relaxed to zero stress. Its lower part is held, and carries three split water molecules. That potential placed the water, and annealed the slab, and r²SCAN+rVV10 then chose among several forms. Here its cell has 37 Al, 61 O, 29 H and 6 C in all, on 1.11 nm², which makes 0.90 of the added species per nm². This is one patch of 1.1 nm² of one glass, whose sites differ from each other and from other patches'. The clean face is metastable, as a rearranged form of a slab of 111 atoms lies about 1.0 eV lower in r²SCAN+rVV10.", "definition": "A binding energy is the energy that takes one electron out of that atom's core shell, with the other electrons relaxed and the nuclei held, as in the main line of an X-ray photoelectron spectrum (XPS). It counts from the clean face's vacuum level, with the substrate's own lines held where they are on the clean face, as spectra are aligned in practice. A measured spectrum counts from the sample's Fermi level, and so lies several eV lower, so it's the distances between the lines here, the substrate's included, that compare with one. A shift is this line less the other, so that a positive one is a higher binding energy. Its initial-state part is the change in the depth of the shell's Kohn–Sham level without a hole, and its final-state part is the rest, which is negative where the hole is better screened. Satellites, multiplets and vibrations are left out.", "method": "Plane-wave PAW DFT in VASP 6.6.1, in r²SCAN, HSE06 and PBEsol, all on that one structure, with a cutoff of 450 eV, real-space projectors, Gaussian smearing of 0.05 eV, the Γ point, and the Coulomb kernel cut off across the vacuum. The PAW files are Al_GW, O, H and C. Each energy is the difference of two self-consistent total energies, with and without the hole (ΔSCF). The hole is spherical and has no spin, and the rest of the core is frozen. The runs have no spin. The electron leaves the slab. Our own classical correction turns the thin slab, with a hole in every cell, into a thick solid with one hole. It treats the hole as a charge in a layered dielectric (after Komsa and Pasquarello, Phys. Rev. Lett. 110, 095505, 2013), whose permittivity is the slab's own answer to a field in r²SCAN. With a hole the bands' fillings are held, with few or no empty bands, so VASP's warnings of too few bands and of their order are expected. The energy is minimised until a step gains under 3 meV, or for at most 16 steps (twice, if those still gain over 30), in PBEsol from the ground state's orbitals, and then in each other functional from the last one's. That aims at the state which grows out of the ground state, though where the hole pulls an empty level down, electrons can drift into it. Charges are Bader's, from critic2, and count the hole's own. They're only a rough guide to a shift, since a hole makes its atom's basin swell, and the border between two atoms of one element moves easily. So a species' gain of Bader electrons overstates what the hole draws from the slab, most of all where its atom is bonded to the surface. A bond here is a distance within about 0.4 Å of the sum of two covalent radii.", "scale": "The calculation gives only differences, so each functional is made to match one measured line of each element, which no shift depends on: Al 2p3/2 at 72.7 eV from the Fermi level in aluminium (as given by Preobrajenski et al., 2021), with HSE06 made to match r²SCAN on AlCl3 gas instead; C 1s at 290.84 eV in CH4 gas (as given by Wang and Chong, 2025); O 1s at 539.9 eV in H2O gas (as given by Ozaki et al., 2016). ", "known_errors": "Our lab check was on OH, water and small molecules on oxides, half of them on TiO₂. r²SCAN missed 14 measured shifts between two lines of one element in one sample by 0.30 eV on average, or 11% of their mean size (HSE06 by 0.31 eV and PBEsol by 0.29 eV), and by 1.1 at most, and had the right sign in 14 of the 14 of 0.2 eV or more. It missed 4 distances between lines of unlike elements by 0.34 eV on average, or 0.16% (HSE06 by 0.26 eV and PBEsol by 0.53 eV), and by 0.5 at most. That met our own marks. It had no case like this one, with such a species on this sort of substrate, so these values' errors may be larger. The scale of Al is set in a metallic crystal, and carries over to other materials less well. On such scales r²SCAN's binding energies of gases were off from measurements by -0.1 to +0.1 eV for Sn, -1.2 to -0.3 eV for Ti, -1.1 to -0.3 eV for Cr, +0.3 to +0.4 eV for Fe and +0.2 to +0.9 eV for Co (at most 0.3%), and no other element was tested. A distance between such a line and another element's has that error too, and shifts between like compounds should be surer. On the molecules by which we chose the PAW files, r²SCAN's shifts differed on average from those of all-electron PySCF, whose whole core relaxes, by 0.15 eV for Al (6%; 6 molecules; 0.09 eV in the final-state part alone), 0.05 eV for C (1%; 10 molecules; 0.03 eV in the final-state part alone) and 0.03 eV for O (2%; 8 molecules; 0.05 eV in the final-state part alone). In tests on a few insulators and semiconductors, a line moved by 0.03 eV on average and 0.16 at most with the holes twice as far apart, at the same coverage (21 holes, in PBEsol); by 0.03 eV on average and 0.10 at most with a thicker slab (9 holes, in PBEsol); by 0.01 eV on average and 0.08 at most with a finer k-mesh (15 holes, in PBEsol); by 0.03 eV on average and 0.13 at most with a cutoff of 600 eV and exact projectors (9 holes, in r²SCAN). Between our thin slabs of one compound, the distance of the substrate's own lines from each other varies by up to about 0.4 eV (0.7 in SrTiO₃). No shift of a surface species from a free molecule was checked against measurements, and such a one also has the error of the face's vacuum level. The lines are for this coverage, and include the field of the species in the other cells. In three PBEsol tests outside metals, a quarter of the coverage moved a line by 0.14 to 0.37 eV, or 14 to 27% of the species' change to the vacuum level. A line also depends on its structure: bonds 0.02 Å shorter moved one molecule's Hf 4f by 0.22 eV.", "substrate": {"about": "Its own lines are of a hole on one atom near the clean slab's middle, which is only 5 Å under its outermost atoms, moved by their initial-state shifts to the mean of that element's atoms there.", "binding_energy_eV": {"Al 2p3/2": {"r²SCAN": 79.2, "HSE06": 79.16, "PBEsol": 78.93}, "O 1s": {"r²SCAN": 536.03, "HSE06": 535.99, "PBEsol": 536.04}}, "standard_deviation_of_those_atoms'_levels_in_r²SCAN_eV": {"Al": 0.38, "O": 0.44}, "electronic_permittivity_in_the_slab's_middle_in_r²SCAN": 2.8, "change_of_the_vacuum_level_from_the_clean_face's_in_r²SCAN_eV": 0.6}, "lines": [{"line": "Al 2p3/2", "atom": "Al1", "which_is": "Al in AlEt3, bonded to 3 C, and to O of the surface", "atoms_like_it_with_itself": 1, "bond_lengths_ang": {"C": [1.99, 1.99, 2.02], "surface O": [1.89]}, "height_over_the_clean_face's_outermost_heavy_atom_ang": 0.9, "binding_energy_eV": {"r²SCAN": 76.87, "HSE06": 76.8, "PBEsol": 76.77}, "shifts": [{"from": "the substrate's own line", "eV": {"r²SCAN": -2.33, "HSE06": -2.35, "PBEsol": -2.16}, "initial-state_part_in_r²SCAN_eV": -2.24, "final-state_part_in_r²SCAN_eV": -0.09}, {"from": "free AlEt3's Al bonded to 3 C", "eV": {"r²SCAN": -2.03, "HSE06": -2.07, "PBEsol": -2.11}, "initial-state_part_in_r²SCAN_eV": -1.13, "final-state_part_in_r²SCAN_eV": -0.9}], "in_r²SCAN": {"bader_charge_without_and_with_the_hole_e": [2.31, 2.38], "species'_gain_of_bader_electrons_with_the_hole": 0.14, "correction_for_the_hole's_images_already_included_eV": 3.12}}, {"line": "C 1s", "atom": "C2", "which_is": "C in AlEt3, bonded to 2 H, C and Al", "atoms_like_it_with_itself": 2, "bond_lengths_ang": {"H": [1.1, 1.1], "C": [1.54], "Al": [1.99]}, "height_over_the_clean_face's_outermost_heavy_atom_ang": 2.4, "binding_energy_eV": {"r²SCAN": 287.84, "HSE06": 287.88, "PBEsol": 287.94}, "shifts": [{"from": "free AlEt3's C bonded to 2 H, C and Al", "eV": {"r²SCAN": -1.52, "HSE06": -1.52, "PBEsol": -1.54}, "initial-state_part_in_r²SCAN_eV": -0.91, "final-state_part_in_r²SCAN_eV": -0.61}], "in_r²SCAN": {"bader_charge_without_and_with_the_hole_e": [-0.6, -1.27], "species'_gain_of_bader_electrons_with_the_hole": 0.08, "correction_for_the_hole's_images_already_included_eV": 3.3}}, {"line": "C 1s", "atom": "C3", "which_is": "C in AlEt3, bonded to 2 H, C and Al", "atoms_like_it_with_itself": 1, "bond_lengths_ang": {"H": [1.1, 1.1], "C": [1.54], "Al": [2.02]}, "height_over_the_clean_face's_outermost_heavy_atom_ang": 0.4, "binding_energy_eV": {"r²SCAN": 288.11, "HSE06": 288.14, "PBEsol": 288.2}, "shifts": [{"from": "free AlEt3's C bonded to 2 H, C and Al", "eV": {"r²SCAN": -1.25, "HSE06": -1.26, "PBEsol": -1.28}, "initial-state_part_in_r²SCAN_eV": -0.35, "final-state_part_in_r²SCAN_eV": -0.9}], "in_r²SCAN": {"bader_charge_without_and_with_the_hole_e": [-0.52, -1.27], "species'_gain_of_bader_electrons_with_the_hole": 0.1, "correction_for_the_hole's_images_already_included_eV": 3.05}}, {"line": "C 1s", "atom": "C4", "which_is": "C in AlEt3, bonded to 3 H and C", "atoms_like_it_with_itself": 3, "bond_lengths_ang": {"H": [1.09, 1.09, 1.1], "C": [1.54]}, "height_over_the_clean_face's_outermost_heavy_atom_ang": 0.1, "binding_energy_eV": {"r²SCAN": 289.01, "HSE06": 289.01, "PBEsol": 288.97}, "shifts": [{"from": "free AlEt3's C bonded to 3 H and C", "eV": {"r²SCAN": -1.34, "HSE06": -1.34, "PBEsol": -1.4}, "initial-state_part_in_r²SCAN_eV": -0.35, "final-state_part_in_r²SCAN_eV": -0.99}], "in_r²SCAN": {"bader_charge_without_and_with_the_hole_e": [0.03, -1.09], "species'_gain_of_bader_electrons_with_the_hole": 0.07, "correction_for_the_hole's_images_already_included_eV": 3.02}}, {"line": "O 1s", "atom": "O5", "which_is": "surface O bonded to H and Al, and to Al of the species", "atoms_like_it_with_itself": 1, "bond_lengths_ang": {"H": [0.96], "Al": [1.85], "species Al": [1.89]}, "height_over_the_clean_face's_outermost_heavy_atom_ang": -0.5, "binding_energy_eV": {"r²SCAN": 537.37, "HSE06": 537.31, "PBEsol": 537.31}, "shifts": [{"from": "the substrate's own line", "eV": {"r²SCAN": 1.34, "HSE06": 1.32, "PBEsol": 1.26}, "initial-state_part_in_r²SCAN_eV": 0.65, "final-state_part_in_r²SCAN_eV": 0.69}], "in_r²SCAN": {"bader_charge_without_and_with_the_hole_e": [-1.47, null], "correction_for_the_hole's_images_already_included_eV": 2.98}}], "agreement_of_the_functionals": {"shifts_whose_sign_they_agree_on": 6, "shifts_whose_sign_they_disagree_on": 0, "their_mean_span": "0.08 eV, or 5% of the shifts' mean size"}, "clean_face's_top_atoms'_binding_energies_in_r²SCAN_eV": ["O bonded to H and 2 Al, 1.3 Å deep: 537.32", "O bonded to H and 2 Al, 2.4 Å deep: 537.54", "Al bonded to 5 O, 1.4 Å deep: 79.40", "Al bonded to 5 O, 3.2 Å deep: 79.84", "O bonded to H and Al, 0.0 Å deep: 536.31", "O bonded to H and Al, 0.5 Å deep: 537.19", "O bonded to H and 3 Al, 2.9 Å deep: 537.35", "Al bonded to 6 O, 2.8 Å deep: 79.67", "O bonded to 3 Al, 2.8 Å deep: 535.97", "O bonded to 3 Al, 2.8 Å deep: 536.76", "Al bonded to 4 O, 3.0 Å deep: 79.31", "O bonded to 2 Al, 2.5 Å deep: 535.84"], "structure": {"about": "In Å, with z along the outward normal. The atoms with lines are numbered, and the rest of the species and the slab's nearest atoms follow.", "cell_ang": [[10.363, 0.0, 0.0], [-0.074, 10.699, 0.0], [0.0, 0.0, 25.0]], "atoms": ["Al1 0.00 0.00 0.00", "C2 -1.31 -0.20 1.49", "C3 0.26 1.94 -0.50", "C4 -0.98 2.81 -0.75", "O5 -1.01 -0.76 -1.40", "C 1.60 -2.53 -0.06", "C 1.72 -1.00 -0.02", "H 2.56 -3.04 -0.20", "H 1.18 -2.92 0.87", "H 0.94 -2.87 -0.86", "H 2.26 -0.67 -0.92", "H 2.36 -0.71 0.82", "C -2.79 -0.18 1.06", "H -3.06 -1.07 0.48", "H -3.47 -0.17 1.91", "H -3.02 0.69 0.44", "H -1.14 0.62 2.20", "H -1.12 -1.11 2.07", "H -1.53 2.49 -1.65", "H -1.69 2.72 0.07", "H -0.75 3.87 -0.89", "H 0.74 2.28 0.44", "H 1.03 2.16 -1.26", "H -1.64 -1.36 -0.99", "Al -1.14 -0.87 -3.24", "H -0.05 1.00 -2.28", "H 2.94 3.18 -1.05", "O -0.08 0.71 -3.22", "H -3.36 -0.50 -2.31", "O -3.01 -1.13 -2.96", "H 4.87 0.36 -0.52", "O 4.76 0.18 -1.46", "O 1.03 3.38 -3.67", "H 4.62 -1.65 -1.78", "O -0.49 -2.62 -3.29", "O 3.60 2.99 -1.73", "O 2.52 -2.07 -3.36", "H 6.73 4.64 -0.65", "O 2.67 0.77 -3.36", "O -1.32 -5.47 -3.35", "Al 1.32 1.71 -4.12", "Al 1.16 -3.07 -3.83", "O 6.11 3.94 -0.87", "O 2.07 -4.51 -3.24", "Al 3.66 -3.60 -3.04", "O 4.88 -2.49 -2.21", "H -2.71 -5.96 -3.51"]}, "run_times": ["the ground state of a slab in VASP, in PBEsol and then r²SCAN and then HSE06, with its answer to a field (133 atoms): 916 s on 16 vCPUs (AMD EPYC).", "a core hole of a slab in VASP, in PBEsol and then r²SCAN and then HSE06, 5 runs (133 atoms): 376 to 574 s each on 16 vCPUs (AMD EPYC, Intel Xeon)."]}